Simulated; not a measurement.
{"formula": "Ra2SrCl6", "space_group": "Immm", "property": "relaxed structure and formation energy", "method": {"name": "r²SCAN+rVV10", "program": "dft", "known_error": "On compounds with a large volume per atom in our tests, it missed measured formation enthalpies by 0.06 eV per atom and volumes by 1.7% on average."}, "notes": ["A learned potential took the relaxation's first steps, and DFT finished it. No distortion of lower symmetry was looked for, except any that an order of spins or orbitals brings, so the crystal may be unstable against one.", "The values with spin–orbit coupling rest on a further run, with no atom moved. All the others leave it out.", "The hull is built from a list of measured and predicted phases of these elements, in the same method. Most of those were relaxed by a learned potential and then loosely by DFT, which in a few left the potential's cell as it was.", "A label such as Cl1 counts that element's sites, in the structure's order.", "The formation energy is relative to bcc Ra, fcc Sr (ferromagnetic in r²SCAN+rVV10, unlike the real metal; the moments lower that metal by about 8 meV per Sr atom) and Cl₂ molecules.", "Nearly all the compounds of Ra from which the hull is built are copies of like elements' compounds, so a missing competing phase is likelier than usual.", "Radium has no stable isotope, so this crystal is radioactive.", "The gap of a halide in r²SCAN+rVV10 is typically 25 to 35% too narrow, by our tests."], "values": {"formation_energy_eV_per_atom": -2.932, "energy_above_hull_meV_per_atom": 28, "cohesive_energy_eV_per_atom": 4.39, "band_gap_eV": 5.64, "gap_is_direct": false, "least_direct_gap_eV": 5.72, "density_g_per_cm3": 4.27, "volume_Å3_per_atom": 32.49, "magnetic_order": "none", "formation_energy_with_spin_orbit_eV_per_atom": -2.929, "band_gap_with_spin_orbit_eV": 5.64, "least_direct_gap_with_spin_orbit_eV": 5.71, "dimensions_of_bonding": 3, "is_polar": false, "nearest_neighbours_Å": {"Sr–Cl": 3.03, "Ra–Cl": 3.21}, "neighbours": {"Ra": "8 Cl (6 at 3.21 and 2 at 3.24 Å) [RaCl₈ cube]", "Sr": "8 Cl (4 at 3.03 and 4 at 3.09 Å) [SrCl₈ cube]", "Cl1": "2 Sr at 3.09 Å and 2 Ra at 3.21 Å", "Cl2": "1 Sr at 3.03 Å and 3 Ra (2 at 3.21 and 1 at 3.24 Å)"}, "lowest_mixture_of_other_formulas": [{"formula": "RaCl2", "space_group": "Pnma", "share_of_atoms": 0.667, "formation_energy_eV_per_atom": -2.971, "structure_is_by_analogy": true}, {"formula": "SrCl2", "space_group": "Pnma", "share_of_atoms": 0.333, "formation_energy_eV_per_atom": -2.932, "structure_is_by_analogy": true}], "energy_above_that_mixture_meV_per_atom": 26}, "structure": {"cell": {"a": 5.165, "b": 7.337, "c": 15.433}, "sites": [["Ra", "4i", 0, 0, 0.3354], ["Sr", "2a", 0, 0, 0], ["Cl", "4h", 0, 0.2681, 0.5], ["Cl", "8l", 0, 0.2406, 0.1597]], "relaxed_in": "r²SCAN+rVV10", "before_relaxation": {"source": "a guess, made by putting other elements into another crystal's structure, with its cell estimated from like compounds, by learned potentials and a fit to DFT's volumes", "space_group": "Immm", "cell": {"a": 5.191, "b": 7.364, "c": 15.539}, "sites": [["Ra", "4i", 0, 0, 0.3357], ["Sr", "2a", 0, 0, 0], ["Cl", "4h", 0, 0.2711, 0.5], ["Cl", "8l", 0, 0.2402, 0.1602]]}}, "notes_on_the_results": {"notes": ["Through its 8 Cl, Ra shares edges with 7 Ra and 5 Sr. Through its 8 Cl, Sr shares edges with 10 Ra and 2 Sr.", "The crystal lies 28 meV per atom above another structure of this formula, one built by analogy in space group P-62m. That structure has a formation energy of −2.959 eV per atom and 28.7 Å³ per atom, and is listed with 9 atoms in its primitive cell. On its own mesh of k-points, that structure's gap is 4.9 eV in r²SCAN+rVV10.", "The SrCl₂ in the mixture lies 9 meV per atom below a measured form, which is in space group Fm-3m (COD 1541509).", "The relaxed crystal is itself among the listed phases, one built by analogy with a form of Ba₂SrCl₆.", "No moments survive from a start with parallel spins.", "The band gap is indirect, from the zone-boundary point k = (0, 0, 1) to Γ. The least direct gap lies at Γ. Here k is in the reciprocal axes of the conventional cell."]}, "run_times": {"relaxation_and_ground_state": ["The learned potential PET-MAD, first guess at the structure, which DFT may not use (9 atoms): 7 s on 4 vCPUs (AMD EPYC).", "r²SCAN+rVV10 single point, 3 runs (9 atoms): from 22 s (24 k-points) to 94 s (45 k-points, spin-polarised) on 4 vCPUs (Intel Xeon), summing to 2.9 min.", "r²SCAN+rVV10 relaxation (9 atoms, 45 k-points, 5 steps): 1.9 min on 4 vCPUs (Intel Xeon).", "r²SCAN+rVV10 single point with band energies (9 atoms, 45 k-points, bands at 61 k-points): 8 s on 16 vCPUs (AMD EPYC).", "r²SCAN+rVV10 single point with band energies (9 atoms, 45 k-points, bands at 13 k-points): 28 s on 4 vCPUs (Intel Xeon).", "r²SCAN+rVV10+SOC single point with band energies (9 atoms, 24 k-points, bands at 7 k-points): 13 s on 16 vCPUs (AMD EPYC).", "Together these used 27 vCPU-minutes."]}}